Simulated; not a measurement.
{"formula": "Zr2Pd2GaSb", "space_group": "I-42d", "property": "large polarons", "method": {"name": "r²SCAN, by Fröhlich's model and Feynman's solution of it, from the band masses, the Born charges and the vibrations at Γ", "program": "dft", "known_error": "In our tests on six simple semiconductors and halides, the electrons' coupling lay within 20% of the value that follows from measurements in five (listed by Devreese, arXiv:cond-mat/0004497) and was half of it in CuCl (whose measured phonon we took from memory), and holes, edges of d or f bands and compounds of Pb, Bi or Po weren't tested."}, "notes": ["Spin–orbit coupling is left out. Where an edge is made of the levels of Sb, other than s levels, it can change that carrier's mass severalfold, and the other values change with the mass.", "Masses are in electron masses, at the polar phonons' energy from each band edge, and α is the Fröhlich coupling. The model leaves out short-range forces, which can trap a carrier whatever its α.", "Here k is in the reciprocal vectors of the cell that is given.", "The remaining notes are on the crystal's structure and ground state.", "In an intermetallic compound, boride, carbide or silicide of a transition metal, the gap in r²SCAN can be too wide as well as too narrow."], "caution": "Some of these results are doubtful; see the notes after them.", "values": {"electron_frohlich_coupling": null, "electron_polaron_binding_meV": null, "electron_polaron_mass_m_e": null, "hole_frohlich_coupling": 0.237, "hole_polaron_binding_meV": 6.3, "hole_polaron_mass_m_e": 1.0, "mean_longitudinal_polar_phonon_meV": 27}, "structure": {"cell": {"a": 6.266, "c": 12.507}, "sites": [["Zr", "8c", 0, 0, 0.2441], ["Pd", "8d", 0.246, 0.25, 0.125], ["Ga", "4a", 0, 0, 0], ["Sb", "4b", 0, 0, 0.5]], "relaxed_in": "r²SCAN", "starting_structure": "a calculated one from the Open Quantum Materials Database"}, "ground_state": {"method": "r²SCAN", "program": "dft", "energy_above_hull_meV_per_atom": 0, "magnetic_order": "none"}, "notes_on_the_results": {"notes": ["ε∞ is 18.92 and ε₀ is 22.9, and 1/ε∞ − 1/ε₀, as a mean over directions, is 0.00923. The longitudinal polar modes that screen most lie at about 26 meV.", "Electrons, at Γ: the conductivity mass is 0.65, and α uses ⟨√m⟩² = 0.70. Summed over the polar modes, α is 0.18, and with a mean phonon of 27 meV the length √(ħ/2mω) is 14.3 Å. The polaron is bound by 4.7 meV, and its mass is 0.67. By direction and band, the masses run from about 0.49 to 1.8 or more, so one mass stands for them only roughly. None of these numbers for the electrons counts as a value, since in r²SCAN another valley at a point near k = (0.09, 0, 1), or a flat stretch of the band, lies within 0.05 eV of their edge, and the model leaves that out.", "Holes, at Γ: the conductivity mass is 0.98, and α uses ⟨√m⟩² = 1.3, over 3 bands. Summed over the polar modes, α is 0.24, and with a mean phonon of 27 meV the length √(ħ/2mω) is 10.6 Å. The polaron is bound by 6.3 meV, and its mass is 1.0. By direction and band, the masses run from about 0.28 to 7.5 or more, so one mass stands for them only roughly.", "Each band within 0.12 eV of an edge is calculated out to 0.4 Å⁻¹ from it, and interpolated smoothly between the calculated directions. The conductivity mass is from the carriers' mean squared speed in those bands, by Boltzmann's weights. Their kT is set to two fifths of the phonons' energy, so that a parabolic band's current would be carried at that energy.", "For the coupling and the range of masses, a band is taken as a parabola in each direction, which understates α and the polaron's mass where it flattens further out. Where it doesn't reach the phonons' energy, the parabola is fitted where it comes nearest to that, and is rough. In the coupling, a split-off band counts by its Boltzmann factor at 300 K, or is left out if it's over 0.04 eV away and flat in some direction. A polaron's mass is the conductivity mass times the factor that Feynman's whole solution gives for the ellipsoid that best fits its band.", "With so narrow a calculated gap, ε∞ and a light band's mass can be far off, and the polarons' values with them."]}, "run_times": {"this_property": ["r²SCAN DFPT Γ-point phonons, permittivity and Born charges with their ground state (12 atoms, 147 k-points, further k-points of its own for the field's response): 94 s on 16 vCPUs (Intel Xeon).", "r²SCAN single point with band energies, 3 runs (12 atoms, 5×5×5 k-mesh): from 9 s (bands at 15 k-points) to 35 s (bands at 49 k-points) on 4 vCPUs, summing to 58 s.", "r²SCAN single point with band energies, 3 runs (12 atoms, 5×5×5 k-mesh): from 28 s (bands at 7 k-points) to 68 s (bands at 169 k-points) on 4 vCPUs (Intel Xeon), summing to 2.5 min.", "Together these used 39 vCPU-minutes."]}}